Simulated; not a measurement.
{"formula": "KHF2", "space_group": "I4/mcm", "property": "relaxed structure and ground state", "method": {"name": "MS2", "program": "VASP 6.6.1", "in_general": "The crystal is relaxed with density functional theory in VASP, a plane-wave PAW code, using MS2, a meta-GGA functional, with spin. DFT starts from a learned potential's guess (PET-MAD or PET-OMat) where that lies near the starting structure, and from the starting structure too where the guess goes far. A few collinear magnetic orders are tried wherever a moment survives, and the relaxation keeps the starting symmetry unless such an order lowers it. All this is at 0 K, for perfectly ordered crystals, without zero-point energy, spin–orbit coupling, a Hubbard U or long-range dispersion forces. VASP gives the energies, forces and stresses, and our own optimiser moves the atoms and the cell, with the stress corrected for the finite cutoff. In our tests, runs on one structure settled in states up to 0.17 eV per atom apart, and volumes were up to 8% too small."}, "values": {"volume_Å3_per_atom": 13.46, "density_g_per_cm3": 2.41, "formation_energy_eV_per_atom": -2.182, "band_gap_eV": 7.57, "least_direct_gap_eV": 7.62, "magnetic_order": "none"}, "structure": {"cell": {"a": 5.635, "c": 6.782}, "sites": [["K", "4a", 0, 0, 0.25], ["H", "4d", 0, 0.5, 0], ["F", "8h", 0.1435, 0.6435, 0]], "relaxed_in": "MS2", "starting_structure": "a measured one from the Crystallography Open Database", "before_relaxation": {"space_group": "I4/mcm", "cell": {"a": 5.67, "c": 6.81}, "sites": [["K", "4a", 0, 0, 0.25], ["H", "4d", 0, 0.5, 0], ["F", "8h", 0.1408, 0.6408, 0]]}}, "measured": ["Measured at an unlisted temperature: a = 5.670 Å and c = 6.810 Å (Peterson and Levy, The Journal of Chemical Physics, 1952; COD 1009029). The relaxed volume is 1.6% smaller. In the measured cell, the relaxed fractional coordinates put every atom within 0.03 Å of its measured place."], "notes_on_the_results": {"notes": ["Relaxed KHF₂: space group I4/mcm, 8 atoms in the primitive cell, 13.46 Å³ per atom, 2.41 g/cm³", "Neighbours: K has 8 F at 2.75 Å [KF₈ square antiprism]. H has 2 F at 1.14 Å (180° apart). F has 1 H at 1.14 Å and 4 K at 2.75 Å. The shortest K–K distance is 3.39 Å.", "Formation energy: −2.182 eV per atom, from bcc K (space group Im-3m), H₂ molecules and F₂ molecules.", "Magnetism: no moments survive from a start with parallel spins.", "Band gap (MS2): 7.57 eV, indirect, from the zone-boundary point k = (0, 0, 1) to Γ. The least direct gap is 7.62 eV, at Γ. Here k is in the reciprocal axes of the conventional cell."]}, "run_times": {"this_calculation": ["VASP, MS2 single point, 2 runs (8 atoms): 52 s (75 k-points, spin-polarised, light settings) and 53 s (192 k-points) on 4 vCPUs (Intel Xeon).", "The learned potential PET-OMat, finite-difference Hessian to precondition DFT's relaxation (8 atoms): 13 s on 4 vCPUs (AMD EPYC).", "VASP, MS2 relaxation (8 atoms, 75 k-points, 3 steps): 75 s on 4 vCPUs (Intel Xeon).", "VASP, MS2 single point with band energies (8 atoms, 5×5×5 k-mesh, bands at 65 k-points): 1.9 min on 4 vCPUs (Intel Xeon).", "Together these used 20 vCPU-minutes."]}}